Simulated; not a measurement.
{"formula": "Rb2CrO4", "space_group": "Pnma", "property": "orbital make-up of the electronic states", "method": {"name": "r²SCAN, with Löwdin's projections of the states", "program": "our DFT code", "known_error": "In our tests on 61 crystals, our DFT code and VASP agreed within 0.05 eV on a centre and 1 point on a share nine times in ten, but another choice of orbitals often changes a share by 10 to 60% of itself, and typically moves a centre by 0.1 eV, or by 0.3 for an early metal's d and 0.7 for a metal's p."}, "notes": ["Our DFT code projects the states on free atoms' orbitals, made orthogonal by Löwdin's method, and our own script averages over energy, so counts and shares are approximate.", "A shell's centre is the mean energy of the middle 80% of its filled states, over all its element's atoms, and its marks are the means around their 10% and 90% points. Its count includes its share of the bonds, so a formally empty shell has one too.", "What a shell has below the lowest energy that is counted, as in the 2s bands of N, O and F, is left out, so its count can be short.", "Energies are from the valence-band top, and states are counted down to −12 eV, or −17 for Rb 4p. A shell may have gaps between its marks, so its centre is a mean and needn't be a level. Weight in a distant band can pull a mark far out, and the centre too.", "The shares of the highest filled and the lowest empty state are means over any states that are degenerate with them. Those within 0.3 eV can differ, since a flatter band nearby can outweigh that state.", "The rest of the states lies in shells that aren't named, such as most elements' outer s, or in no orbital, as between the atoms. Most metals' empty p shells aren't projected on, so their neighbours' counts and shares take in part of that weight.", "These states are calculated without spin–orbit coupling, which would split Rb 4p.", "The remaining notes are on the crystal's structure and ground state.", "In a chromate or an alkali metal's vanadate, the gap in r²SCAN can be too wide, as four were by 15 to 23% in our tests."], "values": {"filled_shells": {"Rb 4p": {"electrons_per_atom": 6.0, "centre_eV": -8.36, "lower_mark_eV": -8.7, "upper_mark_eV": -8.0}, "Cr 3d": {"electrons_per_atom": 3.9, "centre_eV": -3.18, "lower_mark_eV": -3.4, "upper_mark_eV": -3.0}, "O 2p": {"electrons_per_atom": 4.8, "centre_eV": -1.58, "lower_mark_eV": -3.3, "upper_mark_eV": -0.2}}, "shares_within_0.3_eV_of_the_valence_band_top_percent": {"O 2p": 99, "the rest": 1}, "shares_within_0.3_eV_of_the_conduction_band_bottom_percent": {"Cr 3d": 53, "O 2p": 40, "the rest": 7}, "shares_of_the_highest_filled_state_percent": {"O 2p": 99, "the rest": 1}, "shares_of_the_lowest_empty_state_percent": {"Cr 3d": 52, "O 2p": 37, "the rest": 11}}, "structure": {"cell": {"a": 8.007, "b": 6.042, "c": 10.714}, "sites": [["Rb", "4c", 0.0161, 0.25, 0.1964], ["Rb", "4c", 0.3327, 0.25, 0.9106], ["Cr", "4c", 0.2666, 0.25, 0.5786], ["O", "4c", 0.2053, 0.25, 0.4319], ["O", "4c", 0.471, 0.25, 0.5863], ["O", "8d", 0.1928, 0.0279, 0.6476]], "relaxed_in": "r²SCAN", "starting_structure": "a measured one from the Crystallography Open Database"}, "ground_state": {"method": "r²SCAN", "program": "our DFT code", "energy_above_hull_meV_per_atom": 0, "magnetic_order": "none"}, "notes_on_the_results": {"notes": ["The highest energy at which Rb 4p holds most of the states is −7.91 eV, and the next band begins 4.40 eV above that."]}, "run_times": {"this_property": ["Our DFT code, r²SCAN single point with density of states (28 atoms, 36 k-points, 378-point k-mesh for the density of states): 48 s on 16 vCPUs (AMD EPYC)."]}}